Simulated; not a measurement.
{"formula": "C19H7BF10O", "space_group": "P-1", "property": "Bader charges", "method": {"name": "r²SCAN+rVV10, with Bader's analysis of the density", "program": "our DFT code", "known_error": "In our tests on over 100 crystals, our DFT code's and VASP's mean charges of an element differed by 0.01 e in the median, and by about 0.3 e at most, in perchlorates, where our DFT code's match a calculation with all the electrons."}, "notes": ["Sites are numbered by element in the order of the structure's list, and are given only where an element's atoms differ by 0.05 e or more.", "A Bader charge is not an oxidation state: in a salt it's usually smaller, and in an alloy it also counts how the atoms share the space.", "Our own script averages the atoms' charges, and gives any maximum of the density on a bond between two like atoms of a non-metal or metalloid to those atoms.", "The remaining notes are on the crystal's structure and ground state.", "In a crystal of molecules, the gap in r²SCAN+rVV10 was typically 35 to 45% narrower than by G₀W₀ in our tests."], "structure": {"cell": {"a": 7.368, "b": 10.878, "c": 11.15, "alpha": 118.62, "beta": 90.37, "gamma": 94.42}, "sites": [["C", "2i", 0.0193, 0.2962, 0.3565], ["C", "2i", 0.0253, 0.2889, 0.4775], ["C", "2i", 0.0507, 0.8309, 0.5196], ["C", "2i", 0.0559, 0.807, 0.8932], ["C", "2i", 0.0605, 0.8168, 0.7635], ["C", "2i", 0.0844, 0.5905, 0.1536], ["C", "2i", 0.085, 0.7031, 0.1277], ["C", "2i", 0.1321, 0.9431, 0.6386], ["C", "2i", 0.1364, 0.9364, 0.7602], ["C", "2i", 0.2442, 0.7736, 0.1168], ["C", "2i", 0.2481, 0.5396, 0.162], ["C", "2i", 0.3575, 0.0506, 0.2175], ["C", "2i", 0.3758, 0.0767, 0.3524], ["C", "2i", 0.4051, 0.7216, 0.1305], ["C", "2i", 0.4098, 0.6048, 0.149], ["C", "2i", 0.4361, 0.1572, 0.1934], ["C", "2i", 0.4604, 0.6982, 0.5725], ["C", "2i", 0.4626, 0.1995, 0.4564], ["C", "2i", 0.4726, 0.7199, 0.7055], ["H", "2i", 0.0467, 0.8372, 0.4255], ["H", "2i", 0.0836, 0.1868, 0.0729], ["H", "2i", 0.0781, 0.3902, 0.3553], ["H", "2i", 0.0897, 0.3769, 0.5695], ["H", "2i", 0.1007, 0.7066, 0.8761], ["H", "2i", 0.1935, 0.0362, 0.6371], ["H", "2i", 0.2007, 0.0233, 0.8525], ["B", "2i", 0.2498, 0.9127, 0.104], ["O", "2i", 0.1663, 0.9206, 0.0008], ["F", "2i", 0.0717, 0.469, 0.8292], ["F", "2i", 0.0775, 0.2547, 0.8832], ["F", "2i", 0.2502, 0.4297, 0.1836], ["F", "2i", 0.3049, 0.9834, 0.3892], ["F", "2i", 0.3745, 0.5806, 0.4737], ["F", "2i", 0.3933, 0.6239, 0.735], ["F", "2i", 0.4299, 0.1423, 0.067], ["F", "2i", 0.4324, 0.4424, 0.842], ["F", "2i", 0.4341, 0.2143, 0.8725], ["F", "2i", 0.4711, 0.2191, 0.5838]], "relaxed_in": "r²SCAN+rVV10", "starting_structure": "a measured one from the Crystallography Open Database"}, "values": {"mean_charges_e": {"C": 0.29, "H": 0.06, "B": 2.2, "O": -1.37, "F": -0.67}, "charges_of_unlike_sites_e": {"C1": -0.05, "C2": -0.04, "C3": -0.04, "C4": 0.48, "C5": -0.04, "C6": 0.62, "C7": 0.57, "C8": -0.04, "C9": -0.04, "C10": -0.48, "C11": 0.64, "C12": -0.49, "C13": 0.58, "C14": 0.59, "C15": 0.67, "C16": 0.58, "C17": 0.65, "C18": 0.64, "C19": 0.64}, "mean_basin_volumes_Å3": {"C": 9.2, "H": 6.4, "B": 2.4, "O": 13.6, "F": 15.0}}, "ground_state": {"method": "r²SCAN+rVV10", "program": "our DFT code", "energy_above_hull_meV_per_atom": 428, "magnetic_order": "none"}, "notes_on_the_results": {"notes": ["The remaining notes are on the crystal's structure and ground state.", "Its volume ends 7% smaller than in the measured structure from which it began. The calculation leaves out thermal and zero-point expansion."]}, "run_times": {"this_property": ["Our DFT code, r²SCAN+rVV10 single point with Bader charges (76 atoms, 60 k-points): 57 s on 16 vCPUs (Intel Xeon)."]}}